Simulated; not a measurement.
{"formula": "Sr2Pd6GaAs", "space_group": "R-3m", "property": "relaxed structure and formation energy", "method": {"name": "r²SCAN", "program": "dft", "known_error": "On alloys and other crystals with few anions or none in our tests, it missed measured formation enthalpies by 0.05 eV per atom and volumes by 1.5% on average. Its competing phases and elements may have used any of our builds. Put on one zero, their energies agreed within 0.13 meV per atom in nine of ten, but about one magnetic run in fifty ended in another state."}, "notes": ["A learned potential took the relaxation's first steps, and DFT finished it. No distortion of lower symmetry was looked for, except any that an order of spins or orbitals brings, so the crystal may be unstable against one.", "The hull is built from a list of measured and predicted phases of these elements, in the same method. Most of those were relaxed by a learned potential and then loosely by DFT, which in a few left the potential's cell as it was.", "In our tests the cohesive energies of 22 transition metals missed by 0.4 eV per atom on average, and a compound carries its elements' errors in proportion.", "Our list of phases has no other structure of this formula, so none was compared."], "caution": "Some of these results are doubtful; see the notes after them.", "structure": {"cell": {"a": 6.611, "c": 16.748}, "sites": [["Sr", "6c", 0, 0, 0.2809], ["Pd", "18h", 0.1375, 0.8625, 0.1135], ["Ga", "3a", 0, 0, 0], ["As", "3b", 0, 0, 0.5]], "relaxed_in": "r²SCAN", "before_relaxation": {"source": "a calculated one from the Alexandria database", "space_group": "R-3m", "cell": {"a": 6.662, "c": 16.957}, "sites": [["Sr", "6c", 0, 0, 0.2794], ["Pd", "18h", 0.1381, 0.8619, 0.113], ["Ga", "3a", 0, 0, 0], ["As", "3b", 0, 0, 0.5]]}}, "values": {"formation_energy_eV_per_atom": -0.676, "energy_above_hull_meV_per_atom": 68, "cohesive_energy_eV_per_atom": 4.07, "band_gap_eV": 0.0, "states_at_fermi_level_per_eV_per_atom": 0.11, "unenhanced_sommerfeld_coefficient_mJ_per_K2_per_mol_of_atoms": 0.26, "density_g_per_cm3": 7.53, "volume_Å3_per_atom": 21.13, "magnetic_order": "none", "dimensions_of_bonding": 3, "is_polar": false, "nearest_neighbours_Å": {"Pd–As": 2.41, "Pd–Ga": 2.47, "Sr–Pd": 3.21}, "neighbours": {"Sr": "12 Pd (3 at 3.21, 6 at 3.48 and 3 at 3.57 Å) and 1 As at 3.67 Å [3 more As at 4.27 Å]", "Pd": "1 As at 2.41 Å, 1 Ga at 2.47 Å, 4 Pd (2 at 2.73 and 2 at 2.86 Å) and 4 Sr (1 at 3.21, 2 at 3.48 and 1 at 3.57 Å)", "Ga": "6 Pd at 2.47 Å", "As": "6 Pd at 2.41 Å and 2 Sr at 3.67 Å"}, "shortest_distances_of_other_pairs_Å": {"Sr–Ga": 3.92}, "lowest_mixture_of_other_formulas": [{"formula": "Pd2Ga", "space_group": "Pnma", "share_of_atoms": 0.3, "formation_energy_eV_per_atom": -0.645, "structure_is_from": "the Materials Project"}, {"formula": "SrPd2", "space_group": "Fd-3m", "share_of_atoms": 0.3, "formation_energy_eV_per_atom": -0.661, "structure_is_from": "the Materials Project"}, {"formula": "SrPd3As", "space_group": "I4_1md", "share_of_atoms": 0.25, "formation_energy_eV_per_atom": -0.761, "structure_is_by_analogy": true}, {"formula": "SrPdAs", "space_group": "I4_1md", "share_of_atoms": 0.15, "formation_energy_eV_per_atom": -1.082, "structure_is_from": "OQMD"}], "energy_above_that_mixture_meV_per_atom": 68}, "notes_on_the_results": {"notes": ["The states at the Fermi level are averaged over about 0.1 eV. Its bands overlap so little that this average may be what gives it most of them, so they and the Sommerfeld coefficient are only rough.", "The formation energy is relative to fcc Sr (ferromagnetic in r²SCAN, unlike the real metal; the moments lower that metal by about 8 meV per Sr atom), fcc Pd (ferromagnetic in r²SCAN, unlike the real metal; the moments lower that metal by about 10 meV per Pd atom), α-Ga and black As (not its usual form).", "No lower state came from starting with parallel spins.", "It has no gap, as the valence and conduction bands overlap, by at least 0.07 eV.", "Its bands, in r²SCAN, touch or overlap only slightly, and that functional can close a real gap."]}, "run_times": {"relaxation_and_ground_state": ["The learned potential PET-MAD, first guess at the structure, which DFT may not use (10 atoms): 11 s on 4 vCPUs (Intel Xeon).", "r²SCAN single point, 5 runs (10 atoms): from 9 s (196 k-points, light settings) to 17 s (432 k-points) on 4 vCPUs, summing to 63 s.", "r²SCAN relaxation (10 atoms, 6×6×6 k-mesh, 5 steps): 11 s on 16 vCPUs (Intel Xeon).", "r²SCAN single point with band energies, 2 runs (10 atoms, 6×6×6 k-mesh): 8 s (bands at 112 k-points) and 12 s (bands at 418 k-points) on 16 vCPUs (AMD EPYC).", "r²SCAN single point with band energies (10 atoms, 6×6×6 k-mesh, bands at 32 k-points): 17 s on 4 vCPUs (AMD EPYC).", "Together these used 14 vCPU-minutes."]}}